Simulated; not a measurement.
{"formula": "LuTiO3Br", "space_group": "C2/m", "property": "electric field gradients and quadrupole couplings", "method": {"name": "r²SCAN", "program": "dft", "known_error": "In our tests on 74 crystals, 83 quadrupole couplings of various elements lay typically 10% from the measured ones, and within 25% four times in five, though small ones can be far off."}, "notes": ["The gradients are for atoms at rest. Vzz is the tensor's principal value of largest size. A coupling is the size of eQVzz/h, for the isotope's tabulated quadrupole moment Q (Stone, IAEA, INDC(NDS)-0833, 2021). A site's number counts its element's sites in the structure's order.", "Spin–orbit coupling is left out, which can move the gradients at and beside Lu. In our tests it moved some heavy elements' by next to nothing, and Bi's in Bi₂Se₃ by over half.", "The remaining notes are on the crystal's structure and ground state.", "In a wide-gap oxide of Ti, V, Nb, Ta, Mo or W, the gap in r²SCAN is typically 0 to 15% below the measured edge of absorption, by our tests."], "caution": "Some of these results are doubtful; see the notes after them.", "values": {"sites": {"Lu": {"Vzz_1e21_V_per_m2": -26.1, "asymmetry": 0.39, "isotope": "175Lu", "quadrupole_coupling_size_MHz": 2207, "highest_NQR_line_MHz": 465}, "Ti": {"Vzz_1e21_V_per_m2": -3.39, "asymmetry": 0.82, "isotope": "49Ti", "quadrupole_coupling_size_MHz": 20.3, "highest_NQR_line_MHz": 4.03}, "O1": {"Vzz_1e21_V_per_m2": 2.3, "asymmetry": 0.71, "isotope": "17O", "quadrupole_coupling_size_MHz": 1.42, "highest_NQR_line_MHz": 0.395}, "O2": {"Vzz_1e21_V_per_m2": 0.73, "asymmetry": 0.13, "isotope": "17O", "quadrupole_coupling_size_MHz": 0.45, "highest_NQR_line_MHz": 0.135}, "O3": {"Vzz_1e21_V_per_m2": -0.76, "asymmetry": 0.61, "isotope": "17O", "quadrupole_coupling_size_MHz": 0.473, "highest_NQR_line_MHz": 0.133}, "Br": {"Vzz_1e21_V_per_m2": 3.48, "asymmetry": 0.86, "Vzz_axis": "at 49° to its shortest bond (to Lu)", "isotope": "79Br", "quadrupole_coupling_size_MHz": 25.9, "highest_NQR_line_MHz": 14.5}}}, "structure": {"cell": {"a": 9.829, "b": 3.868, "c": 10.005, "beta": 106.6}, "sites": [["Lu", "4i", 0.225, 0, 0.2159], ["Ti", "4i", 0.3817, 0, 0.5692], ["O", "4i", 0.1691, 0, 0.4361], ["O", "4i", 0.3441, 0, 0.7412], ["O", "4i", 0.4225, 0, 0.3779], ["Br", "4i", 0.1093, 0, 0.901]], "relaxed_in": "r²SCAN", "starting_structure": "a calculated one, made by putting other elements into a structure from the Materials Project or the Crystallography Open Database and relaxing it with the learned potential PET-OMat"}, "ground_state": {"method": "r²SCAN", "program": "dft", "energy_above_hull_meV_per_atom": 0, "magnetic_order": "none"}, "notes_on_the_results": {"notes": ["By Löwdin's projections, Br's p orbital along the axis of Vzz holds 1.78 electrons, and the two across it 1.81 each on average. These counts move charge from anions to cations, so they compare only between sites with like neighbours, and to about 0.03 electron. In our tests an imbalance of under 0.2 electron followed the gradient poorly.", "Where the asymmetry is near 1, Vzz's sign and axis say little."]}, "run_times": {"this_property": ["r²SCAN single point with electric field gradients (12 atoms, 200 k-points): 12 s on 4 vCPUs (AMD EPYC).", "r²SCAN single point (12 atoms, 200 k-points): 15 s on 4 vCPUs (AMD EPYC).", "Together these used 1.8 vCPU-minutes."]}}